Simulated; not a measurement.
{"formula": "Gd2NCl3", "space_group": "Pbcn", "property": "altermagnetism and spin splitting", "method": {"name": "r²SCAN", "program": "dft", "known_error": "Its classing of a given order agreed with a second analysis for all 137 antiferromagnets in our tests, and r²SCAN overstated the largest splitting by 40% in the one metal that we set against photoemission (Yang et al., arXiv:2405.12575)."}, "notes": ["These values belong to the calculated collinear order, which may well not be the real one, and another order would have others.", "The remaining notes are on the crystal's structure and ground state.", "The gap of a halide in r²SCAN is typically 25 to 35% too narrow, by our tests.", "r²SCAN can choose the wrong magnetic order, or give one to a crystal that really has none."], "caution": "Some of these results are doubtful; see the notes after them.", "values": {"is_altermagnet": true, "largest_spin_moment_within_a_sphere_μB": 6.85, "wave_type": "d", "mean_splitting_in_the_top_1_eV_of_filled_states_eV": 0.014, "mean_splitting_in_the_bottom_1_eV_of_empty_states_eV": 0.003, "largest_splitting_in_those_filled_states_eV": 0.09, "is_clearly_below_other_sorts_of_order": false, "best_other_order_less_best_altermagnet_meV_per_magnetic_atom": 0.0}, "structure": {"cell": {"a": 13.065, "b": 6.738, "c": 6.144}, "sites": [["Gd", "8d", 0.0916, 0.1731, 0.0069], ["N", "4c", 0, 0.9905, 0.25], ["Cl", "4c", 0, 0.4992, 0.25], ["Cl", "8d", 0.2198, 0.1382, 0.3928]], "relaxed_in": "r²SCAN", "starting_structure": "a calculated one from the Materials Project"}, "ground_state": {"method": "r²SCAN", "program": "dft", "energy_above_hull_meV_per_atom": 0, "magnetic_order": "antiferromagnetic"}, "notes_on_the_results": {"notes": ["In the calculated order, spins are parallel out to 3.34 Å, and opposed in all of the Gd–Gd pairs at 3.83 Å and in all at 3.86 Å. The real crystal's pattern can be another.", "It is an altermagnet, of d-wave type. No translation or inversion takes one spin's atoms to the other's, but a twofold rotation does. So the two spins' bands are split, with a sign that changes across two surfaces through Γ. Of the orders that were searched, the best that isn't an altermagnet lies within 0.5 meV per Gd of it, which is too close to rank. That compares the best order of each sort on the structure and k-points of the search's rougher runs, and so leaves out what each gains by relaxing. An order that alternates from cell to cell is no altermagnet. For each of the 7 distinct ways to double the cell, the one that is most like this order was also run, with no atom moved from this order's own relaxed structure. The lowest of those, which alternates across the (100) planes, lies within 0.5 meV per Gd of it, which is too close to rank. The energy that is given for the best other order counts the lowest of the doubled cells too.", "The splittings leave out spin–orbit coupling, and are between each band and the same band of the other spin at its k-point. A mean splitting is over a mesh of 251 k-points that is skewed to keep off the planes where symmetry allows no splitting. The largest splitting found in the top 1 eV of the filled states is 0.090 eV, between −0.47 and −0.38 eV from the valence top, at a point near k = (0.47, 0.29, 0.2). Bands are paired in order of energy, which understates a splitting where they cross. Here k is in the reciprocal axes of the conventional cell."]}, "run_times": {"this_property": ["r²SCAN single point with band energies (24 atoms, 72 k-points, bands at 125 k-points, spin-polarised): 88 s on 16 vCPUs (AMD EPYC).", "r²SCAN single point, 8 runs (spin-polarised): from 32 s (24 atoms, 64 k-points) to 51 s (48 atoms, 32 k-points) on 16 vCPUs (AMD EPYC), summing to 5.8 min.", "Together these used 1.9 vCPU-hours."]}}